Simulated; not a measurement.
{"formula": "K3Bi3PuS8", "space_group": "R-3m", "property": "altermagnetism and spin splitting", "method": {"name": "r²SCAN+rVV10", "program": "dft", "known_error": "Its classing of a given order agreed with a second analysis for all 137 antiferromagnets in our tests, so it is as sure as the calculated order and structure."}, "notes": ["These values belong to the calculated collinear order, which may well not be the real one, and another order would have others.", "The values leave out spin–orbit coupling.", "The remaining notes are on the crystal's structure and ground state.", "A partly filled 5f shell has several states in r²SCAN, and a calculation can end in one that is up to 0.1 eV per atom above the lowest, with another gap and another ranking of the magnetic orders.", "The moments on plutonium are the spins alone, without the orbital moment, which opposes the spin and is usually as large or larger. The real moments on plutonium, and their order, may be quite different, or they may vanish. With five 5f electrons plutonium's real moment is about 1 μB at most, and with six it is zero, so a larger spin here doesn't mean a larger real moment.", "r²SCAN puts the filled 5f levels of plutonium too high and the empty ones too low, so the real gap may be much wider than r²SCAN's.", "r²SCAN+rVV10 can choose the wrong magnetic order, or give one to a crystal that really has none."], "caution": "The crystal's structure or ground state is in some doubt; see the notes after the results.", "values": {"is_altermagnet": false, "largest_spin_moment_within_a_sphere_μB": 4.05}, "structure": {"cell": {"a": 8.115, "c": 22.317}, "sites": [["K", "9d", 0.5, 0, 0.5], ["Bi", "9e", 0.5, 0, 0], ["Pu", "3a", 0, 0, 0], ["S", "6c", 0, 0, 0.2622], ["S", "18h", 0.1597, 0.8403, 0.0678]], "relaxed_in": "r²SCAN+rVV10", "starting_structure": "a calculated one from the Alexandria database"}, "ground_state": {"method": "r²SCAN+rVV10", "program": "dft", "energy_above_hull_meV_per_atom": 19, "magnetic_order": "antiferromagnetic", "kind_of_order_is_decided_in_this_method": false}, "notes_on_the_results": {"notes": ["In the calculated order, spins are opposed in 2/3 of the Pu–Pu pairs at 8.12 Å and in 1/3 at 8.79 Å. The real crystal's pattern can be another.", "It isn't an altermagnet, since a translation takes one spin's atoms to the other's, which makes the two spins' bands the same at every k-point. None of the orders that were searched is one.", "The remaining notes are on the crystal's structure and ground state.", "The magnetic order is undecided, since the lowest states are too close to rank with confidence.", "The ground state's band edges weren't searched for again with spin–orbit coupling, so its gap with that may be too wide."]}}